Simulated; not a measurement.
{"title": "Diffusion of Re through NbC, by Nb vacancies", "series": ["Guests in NbC, on the Nb site", "Re in conducting carbides, on a metal's site"], "method": "Plane-wave PAW DFT in our DFT code, in a neutral periodic cell of the ideal crystal, of fixed size, at 0 K, with no zero-point energy or spin–orbit coupling. The learned potential PET-OMat-S 1.0 proposed starting structures, and gives none of the values. r²SCAN relaxed them with quicker settings: a 2×2×2 k-mesh, a smearing of 0.2 eV, coarser grids, larger cores for a host's late metals, and plane waves that fade out around 390 eV. r²SCAN's energies are single points at those structures, on a 5×5×5 mesh (interpolated from a coarser one) with that cutoff at 450 eV and a search for lower electronic and magnetic states, and are extrapolated from a smearing of 0.1 eV to none. PBEsol, RPBE and optB86b-vdW gave single points on the coarse mesh, with spin only where r²SCAN has moments and with those structures stretched to each one's own lattice, and take r²SCAN's correction for the mesh.", "search": "The potential found 20 forms and tried 111 paths between them. r²SCAN then made 22 relaxations, screened the saddles that could matter by single points, and made 11 climbing-image elastic bands, from bent starts. No saddle's vibrations were calculated. The search allows one vacancy, within 5.8 Å of the guest, and at most one host atom on a wrong site, so it leaves out clusters of vacancies. This is diffusion through the perfect lattice, while in a real film grain boundaries are often much faster.", "definitions": "The migration barrier is the highest saddle of the lowest path found on which the guest can travel without end, over the defect's lowest form. The pair has to travel as a whole, so the vacancy must also get round the guest, or leave it and come back. A binding energy is positive where the two attract. The activation energies are the highest saddle over the lone guest on its site, with and without the cost of making the vacancy, and hold at low temperature while few guests are paired. But where a vacancy costs less than the binding energy, most guests on these sites are paired in equilibrium, so the one with equilibrium vacancies counts from the pair, and equals the migration barrier. Clusters aren't allowed for. A guest that prefers another sort of site has to pay that difference too. A removed host atom goes to a reservoir at either of two limits. Each is where the host meets that pure element (body-centred cubic Nb; diamond) or, if that comes first, where the other element's vacancies cost nothing. Each method has its own limits, which are named as in r²SCAN. These are outer bounds, which ignore antisites, the host's other compounds and any that the guest would form. A relaxation volume is by how much the defect would swell a free crystal, and directions are on the conventional cell's three axes.", "known_errors": "Against measurements, the main method's activation energies with equilibrium vacancies, taken at a pure element's chemical potential or midway between the two and not at these records' narrower limits, were 51% off on average (2.25 eV, and at worst 101% too high, for Mo in MoSi₂) for 10 cases in TiC, ZrC, NbC, NiAl, MoSi₂, TiSi₂, CoSi₂ and TiN, and 9 were too high. That misses our mark for the values. The other functionals erred alike. The cell's size and the search's limits explain a part. The rest, which wasn't tested, is probably that real samples are off stoichiometry, and diffuse by clusters of defects or along boundaries. So diffusion in a real film may be many decades faster. The barrier wasn't checked apart from the other terms. In tests, a final mesh 1.6 times as dense moved 9 barriers by 0.01 eV on average (0.4% of their size, and 0.03 eV at most), and 21 vacancies' formation energies by 0.03 eV on average (1.4% of their size, and 0.13 eV at most). Cells of twice the size moved 14 barriers by 0.09 eV on average (3.0% of their size, and 0.39 eV at most), and 12 vacancies' formation energies by 0.07 eV on average (2.3% of their size, and 0.29 eV at most). VASP in our DFT code's place moved 7 barriers by 0.01 eV on average (0.3% of their size, and 0.02 eV at most), and 4 vacancies' formation energies by 0.01 eV on average (0.3% of their size, and 0.02 eV at most). The search can miss a lower path or form. Of 53 routes that a test searched again, twice as hard and with other potentials, 4 ended with a saddle or a resting form over 0.1 eV lower, and 2 with one that much higher, by up to 23% of the barrier. Binding energies are less sure in proportion. The denser mesh moved 7 of them by 0.03 eV on average (9% of their size, and 0.06 eV at most), and the larger cells moved 10 by 0.04 eV (10%, and 0.14 eV at most).", "host": {"name": "NbC", "structure": "rock salt", "space_group": "Fm-3m (225)", "r²SCAN lattice constants, Å": [4.482, 4.482, 4.482], "r²SCAN bulk modulus, GPa": 311, "supercell": "128 sites, at least 12.68 Å from their images", "formation energy, eV per atom": {"r²SCAN": -0.69, "PBEsol": -0.63, "RPBE": -0.61, "optB86b-vdW": -0.65}, "r²SCAN mean Bader charges, e": {"Nb": 1.85, "C": -1.85}, "r²SCAN chemical potentials, in eV from the pure elements'": {"Nb-rich (where C vacancies cost nothing)": {"Nb": -1.32, "C": -0.06}, "C-rich": {"Nb": -1.38, "C": 0.0}}}, "values": {"migration barrier, eV": {"r²SCAN": 4.32, "PBEsol": 4.77, "RPBE": 4.28, "optB86b-vdW": 4.59}, "vacancy's formation energy, eV": {"against pure Nb": {"r²SCAN": 4.43, "PBEsol": 4.94, "RPBE": 4.22, "optB86b-vdW": 4.68}, "Nb-rich (where C vacancies cost nothing)": {"r²SCAN": 3.11, "optB86b-vdW": 3.5}, "C-rich": {"r²SCAN": 3.04, "optB86b-vdW": 3.38}}, "activation energy with equilibrium vacancies, eV": {"Nb-rich (where C vacancies cost nothing)": {"r²SCAN": 7.16, "optB86b-vdW": 7.8}, "C-rich": {"r²SCAN": 7.1, "optB86b-vdW": 7.68}}, "binding energy of the lowest pair, eV": {"r²SCAN": 0.26, "PBEsol": 0.3, "RPBE": 0.3, "optB86b-vdW": 0.29}, "activation energy at a fixed concentration of vacancies, eV": {"r²SCAN": 4.06, "PBEsol": 4.47, "RPBE": 3.97, "optB86b-vdW": 4.3}, "r²SCAN binding energy of a pair 5.49 Å apart, partly with the quicker settings, eV": 0.06, "the path's highest hop that moves the guest": {"in which": "the guest moves 2.62 Å", "its top over the lowest pair, eV": {"r²SCAN": 3.64, "PBEsol": 4.0, "RPBE": 3.55, "optB86b-vdW": 3.83}}, "directions": "That barrier is for travel in all three dimensions.", "agreement": "r²SCAN, PBEsol, RPBE and optB86b-vdW put the migration barrier from 4.28 to 4.77 eV, a spread of 11% of r²SCAN's value."}, "rates": {"about": "Each is log₁₀ of a rate in s⁻¹, as ν exp(−E/kT) with that functional's energy. ν is 4.9 THz, the frequency in a sine-shaped well of the limiting hop's r²SCAN height, length and mass. That leaves out the entropy and the number of equivalent hops, which can add two or more decades, and an error of 0.1 eV is 0.75 decades at 400 °C.", "one pair's passages over the highest saddle": {"100 °C": {"r²SCAN": -45.6, "PBEsol": -51.7, "RPBE": -45.1, "optB86b-vdW": -49.3}, "400 °C": {"r²SCAN": -19.6, "PBEsol": -23.0, "RPBE": -19.3, "optB86b-vdW": -21.7}, "800 °C": {"r²SCAN": -7.6, "PBEsol": -9.7, "RPBE": -7.4, "optB86b-vdW": -8.9}}}, "the lowest form, in r²SCAN": {"form": "The guest is on a site of Nb, 0.27 Å from its centre. Empty site: Nb (2.9 Å from the guest).", "guest's nearest atoms' distances, Å": {"C": [2.03, 2.04, 2.17, 2.23, 2.4, 2.41]}, "guest's Bader charge, e": 1.3, "guest's Bader volume, Å³": 12.8, "guest's moment, μB": 0.0, "relaxation volume, Å³": -5.6, "atoms around the guest (x y z from it, Å)": "C 0.04 2.02 -0.16; C 0.04 -0.17 2.03; C -2.16 -0.20 -0.19; C 2.21 -0.20 -0.19; C 0.04 -0.19 -2.39; C 0.04 -2.40 -0.18; Nb -2.16 -0.14 2.02; Nb -2.16 2.02 -0.13; Nb 2.24 -0.14 2.03; Nb 2.25 2.02 -0.13; Nb 0.04 2.01 -2.47; Nb 0.04 -2.48 2.02; Nb -2.21 -0.21 -2.43; Nb -2.21 -2.44 -0.20; Nb 2.29 -0.20 -2.43; Nb 2.29 -2.44 -0.20; Nb 0.04 -2.42 -2.41"}, "the highest saddle, in r²SCAN": {"on a hop in which": "an atom of Nb moves 3.04 Å", "that atom's nearest atoms' distances, Å": {"C": [1.96, 2.01, 2.18, 2.18]}, "guest's nearest atoms' distances, Å": {"C": [2.0, 2.09, 2.09, 2.33, 2.33]}, "guest's Bader charge, e": 1.09, "guest's Bader volume, Å³": 12.8, "guest's moment, μB": 0.0, "relaxation volume, Å³": 3.4, "atoms around the guest (x y z from it, Å)": "C 0.19 0.18 -1.98; C -2.06 0.19 0.28; C 0.20 -2.06 0.28; C 0.30 2.28 0.34; C 2.29 0.29 0.34; C -0.05 -0.06 2.62; Nb 1.27 1.26 2.01; Nb -2.01 -2.01 0.24; Nb -2.10 0.21 -2.00; Nb 0.22 -2.11 -1.99; Nb 0.20 2.47 -1.91; Nb 2.48 0.19 -1.91; Nb -2.03 2.41 0.37; Nb 2.43 -2.05 0.37; Nb -2.10 0.22 2.56; Nb 0.23 -2.10 2.55"}, "path": {"about": "Energies here are r²SCAN's with the quicker settings, over form A, which is the lowest with the final ones. These hops can be repeated without end, and each round advances the guest by 1.58 Å along [1 -1 0] on average.", "forms": {"A": {"energy, eV": 0.0, "form": "The guest is on a site of Nb, 0.27 Å from its centre. Empty site: Nb (2.9 Å from the guest)."}}, "hops": [{"from": "A", "to": "A", "in which": "an atom of Nb moves 3.04 Å", "top, eV": 4.2}, {"from": "A", "to": "A", "in which": "the guest moves 2.62 Å", "top, eV": 3.53}]}, "notes_on_the_results": {"doubts": ["In PBEsol and RPBE, unlike r²SCAN, this ideal crystal would gain by forming vacancies or its elements at any chemical potentials, so they have no values at the limits. In PBEsol that may come only from a slight distortion of the perfect supercell."]}, "run_times": ["r²SCAN relaxation of the perfect supercell, in our DFT code (128 atoms): 99 s on 16 vCPUs (AMD EPYC).", "r²SCAN single points at the full cutoff, on the fine mesh with a search for lower electronic states, and on the coarse mesh, in our DFT code, 2 runs (127 to 128 atoms): 516 to 531 s each on 16 vCPUs (AMD EPYC).", "single points in PBEsol, RPBE, optB86b-vdW, in our DFT code, 2 runs (127 to 128 atoms): 107 to 116 s each on 8 vCPUs (AMD EPYC).", "relaxations of a reference crystal or molecule in each functional, in our DFT code, 8 runs (1 to 8 atoms): 4 to 14 s each on 8 vCPUs (AMD EPYC).", "a search for forms and paths with the learned potential PET-OMat-S 1.0, which only proposes structures (127 atoms): 1,657 s on 8 vCPUs (AMD EPYC).", "a stretch of the search for the lowest path, which is many r²SCAN relaxations and elastic bands, in our DFT code (127 atoms): 364 s on one H100.", "r²SCAN single points at the full cutoff, on the fine mesh with a search for lower electronic states, and on the coarse mesh, in our DFT code, 5 runs (127 to 128 atoms): 29 to 44 s each on one H100.", "single points in PBEsol, RPBE, optB86b-vdW, in our DFT code, 2 runs (127 to 128 atoms): 11 to 48 s each on one H100.", "a search for single sites' forms with the learned potential PET-OMat-S 1.0, which only proposes structures, 2 runs (127 to 128 atoms): 88 to 439 s each on 4 vCPUs (AMD EPYC).", "r²SCAN relaxations of one site, in our DFT code, 2 runs (127 to 128 atoms): 273 to 807 s each on 8 vCPUs (AMD EPYC, AMD EPYC 9755)."]}